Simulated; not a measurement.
{"material": "Cmcm CaAg(010) on Fd-3m NdMg₂(111)", "family": "joints between two conductors", "design": {"substrate": "NdMg2", "film": "CaAg", "fit": 1}, "method": "One abrupt interface between two stoichiometric slabs in vacuum, at 0 K, with the film strained to the substrate. Indices are on the axes of each space group's standard setting. Each crystal was relaxed beforehand in r²SCAN+rVV10 in VASP. The learned potential PET-MAD ranked its faces and endings, and with D3 chose the arrangement, and but for magnetic metals and some other magnets set the film's thinning and inner displacements and each slab's far face, which DFT holds as they are. r²SCAN+rVV10 in our DFT code (PAW, 480 eV, dipole correction) relaxed up to 6 Å on each side of the interface, and the same atoms of each slab alone, for up to three pairs of endings. The values are those of the pair with the highest work of separation less the cost of its two cuts, which is the potential's less what the bare slabs gain in DFT.", "check_against_measurements": {"summary": "The works were compared with published values for 30 pairs. The 6 pairs of solid elements, whose values rest on estimated surface energies, were 0.27 J/m² off (root mean square), but the 24 of a metal on a carbide, nitride or boride, mostly measured as liquid drops and then raised by 28% (the median by which the solid metals' calculated surface energies exceed their liquids' measured surface tensions), were 1.3 J/m² too high on average, and their differences hardly beat predicting none (1.15 against 1.26 J/m²). The work functions of 41 faces, nearly all of elements, were 0.31 eV off, and 0.11 eV too low on average. Works between other compounds, and the distance, are unchecked. About a fifth of the library was added after this comparison: most of its magnets, ordered alloys and semimetals, every crystal of over 24 atoms, and those with Pr, Nd or a noble gas.", "properties": {"work of separation": {"bar": "missed, with an error in a change of 1.18 J/m², against a bar of 0.45 and 1.44 for predicting no change", "least_change_taken_as_resolved": "1.45 J/m²"}, "contact potential": {"bar": "missed, with an error in a change of 0.41 eV, against a bar of 0.30 and 0.82 for predicting no change", "least_change_taken_as_resolved": "0.45 eV"}}}, "warnings": ["The 4f electrons of Nd are held in the core, as for a trivalent atom, by pslibrary's PAW files with an added f projector that was set by agreement with VASP.", "Nothing tests how far the two crystals would react in time, or whether this interface could be grown. Other faces, endings or oxygen contents can give very different values."], "substrate": {"formula": "NdMg2", "space_group": "Fd-3m", "lattice_lengths_A": [8.653, 8.653, 8.653], "face": "(111)", "cells_in_the_ending": 1, "outer_planes_before_relaxing": "Mg₃, Nd at 1.9 Å, Mg at 2.5 Å", "on_the_relaxed_bare_face": "each element's outermost atom lies at a depth of 0.0 Å for Mg and 1.9 Å for Nd", "bare_work_function_eV": 3.87}, "film": {"formula": "CaAg", "space_group": "Cmcm", "lattice_lengths_A": [3.979, 11.276, 4.695], "face": "(010)", "cells_in_the_ending": 1, "outer_planes_before_relaxing": "Ca, Ag at 0.8 Å, Ag at 2.4 Å", "on_the_relaxed_bare_face": "each element's outermost atom lies at a depth of 0.0 Å for Ca and 0.8 Å for Ag", "note": "The lattice lengths are the unstrained crystal's, and the bare levels the strained film's.", "bare_work_function_eV": 2.8}, "fit": "7 cells of CaAg(010) on 4 of NdMg₂(111), with [10-1] along [10-1], in 129.7 Å² and 156 atoms; the film is strained by +0.7% and −1.5% in the plane and +0.6% along its normal", "values": {"work_of_separation_J_per_m2": 1.29, "shortest_distance_across_A": 2.85, "contact_potential_eV": -1.07}, "standard_errors": {"work_of_separation_J_per_m2": 0.01, "contact_potential_eV": 0.29, "shortest_distance_across_A": 0.04}, "definitions": {"work_of_separation_J_per_m2": "The energy to part the interface into two relaxed slabs, with the film still strained.", "shortest_distance_across_A": "The shortest distance between an atom of the substrate and one of the film.", "contact_potential_eV": "The film's work function less the substrate's, on the bare faces that join.", "standard_errors": "Rough allowances for tied endings, a field in a slab, charge in r²SCAN's bands or a semimetal's gap on the k-mesh. They aren't statistical, and leave out the method's own error."}, "search": ["the learned potential PET-MAD, with D3's dispersion, relaxed 32 placings of 2 pairs of endings, and has a work of separation of 1.38 J/m² for this one", "NdMg₂ ends, before relaxing and in one cell of its face, in Mg₃, Nd at 1.9 Å, Mg at 2.5 Å", "CaAg ends, before relaxing and in one cell of its face, in Ca, Ag at 0.8 Å, Ag at 2.4 Å", "the potential has no spin, and was given La in place of Nd"], "other_endings": ["in the same DFT with NdMg₂ ending in Nd, Mg at 0.6 Å, Nd at 1.2 Å, which ranks 0.02 J/m² behind: contact potential −0.48 eV and work of separation 1.27 J/m², with a bare work function of 3.28 eV for NdMg₂ and Ag–Mg nearest across (its joined cell's furthest atom, of Ag, moved 1.30 Å; less sure, for a rearranged joined cell and the start of a reaction or of mixing)", "another pair of endings ties with the first, in this ranking or in the potential's alone, so its values could have come first"], "bonding": "shortest distance across 2.85 Å (Ag–Mg, the film's atom first); contacts within 1.17 times their covalent radii and 0.7 Å of both atoms' shortest: Ag–Mg 8.5 per nm² at 2.85–3.33 Å, Ca–Mg 13.9 per nm² at 3.08–3.56 Å", "structure": {"cell_A": [[6.119, 0.0, 0.0], [0.0, 21.195, 0.0], [0.0, 0.0, 43.2]], "symbols": "Nd Mg Nd Mg Mg Mg Nd Mg Nd Mg Mg Mg Nd Mg Nd Mg Mg Mg Nd Mg Nd Mg Mg Mg Nd Mg Nd Mg Mg Mg Nd Mg Nd Mg Mg Mg Nd Mg Nd Mg Mg Mg Nd Mg Nd Mg Mg Mg Nd Mg Nd Mg Mg Mg Nd Mg Nd Mg Mg Mg Nd Mg Nd Mg Mg Mg Nd Mg Nd Mg Mg Mg Ca Ag Ag Ca Ca Ag Ag Ca Ca Ag Ag Ca Ca Ag Ag Ca Ca Ag Ag Ca Ca Ag Ag Ca Ca Ag Ag Ca Ca Ag Ag Ca Ca Ag Ag Ca Ca Ag Ag Ca Ca Ag Ag Ca Ca Ag Ag Ca Ca Ag Ag Ca Ca Ag Ag Ca Ca Ag Ag Ca Ca Ag Ag Ca Ca Ag Ag Ca Ca Ag Ag Ca Ca Ag Ag Ca Ca Ag Ag Ca Ca Ag Ag Ca", "substrate_atoms": 72, "positions_from_the_learned_potential_A": [[3.05, 1.76, 6.76], [6.11, 21.19, 7.09], [0.0, 3.53, 7.84], [4.59, 0.88, 9.71], [1.53, 0.88, 9.71], [3.06, 3.53, 9.71], [0.0, 3.53, 11.61], [3.06, 1.77, 12.24], [6.12, -0.0, 12.86], [1.53, 2.65, 14.74], [4.59, 2.65, 14.74], [3.06, -0.0, 14.74], [6.1, 21.18, 16.66], [0.02, 3.5, 17.26], [3.06, 1.78, 17.88], [4.61, 4.51, 19.66], [1.65, 4.33, 19.83], [6.06, 1.73, 19.75], [6.11, 7.06, 6.76], [3.05, 5.29, 7.09], [3.06, 8.83, 7.84], [1.53, 6.18, 9.71], [4.59, 6.18, 9.71], [0.0, 8.83, 9.71], [3.06, 8.83, 11.61], [0.0, 7.06, 12.24], [3.06, 5.3, 12.86], [4.59, 7.95, 14.74], [1.53, 7.95, 14.74], [0.0, 5.3, 14.74], [3.01, 5.32, 16.65], [3.01, 8.81, 17.17], [0.18, 6.97, 17.87], [1.6, 9.74, 19.85], [4.74, 9.65, 19.22], [3.3, 7.11, 19.67], [3.05, 12.35, 6.76], [6.11, 10.59, 7.09], [0.0, 14.13, 7.84], [4.59, 11.48, 9.71], [1.53, 11.48, 9.71], [3.06, 14.13, 9.71], [0.0, 14.13, 11.61], [3.06, 12.36, 12.24], [6.12, 10.6, 12.86], [1.53, 13.25, 14.74], [4.59, 13.25, 14.74], [3.06, 10.6, 14.74], [0.05, 10.63, 16.5], [6.08, 14.15, 17.27], [2.96, 12.37, 17.96], [4.55, 14.93, 19.78], [1.43, 15.13, 19.77], [5.92, 12.26, 19.62], [6.11, 17.65, 6.76], [3.05, 15.89, 7.09], [3.06, 19.43, 7.84], [1.53, 16.78, 9.71], [4.59, 16.77, 9.71], [0.0, 19.43, 9.71], [3.06, 19.43, 11.61], [0.0, 17.66, 12.24], [3.06, 15.9, 12.86], [4.59, 18.55, 14.74], [1.53, 18.55, 14.74], [0.0, 15.9, 14.74], [3.05, 15.89, 16.7], [3.05, 19.44, 17.26], [6.07, 17.69, 17.89], [1.49, 20.33, 19.7], [4.56, 20.35, 19.83], [3.06, 17.71, 19.73], [2.68, 11.28, 36.44], [3.12, 8.25, 35.66], [1.37, 9.77, 34.02], [4.43, 9.76, 33.26], [1.37, 9.77, 30.85], [4.43, 9.77, 30.07], [0.06, 8.26, 28.4], [3.12, 8.25, 27.62], [2.77, 11.2, 25.27], [2.88, 8.04, 24.4], [1.32, 9.79, 22.76], [0.89, 6.93, 21.85], [5.3, 14.31, 36.44], [5.74, 11.28, 35.66], [4.0, 12.8, 34.02], [0.93, 12.79, 33.26], [3.99, 12.8, 30.85], [0.93, 12.8, 30.07], [2.68, 11.28, 28.4], [5.74, 11.28, 27.62], [5.17, 14.32, 25.19], [5.88, 11.49, 24.38], [4.9, 13.04, 22.14], [4.37, 9.75, 22.26], [4.43, 20.36, 36.44], [4.87, 17.34, 35.66], [3.12, 18.85, 34.02], [0.06, 18.85, 33.26], [3.12, 18.85, 30.85], [0.06, 18.85, 30.07], [1.81, 17.34, 28.4], [4.87, 17.34, 27.62], [4.46, 20.36, 25.04], [4.93, 17.4, 24.53], [3.21, 19.22, 22.2], [3.38, 15.98, 22.47], [1.81, 17.34, 36.44], [2.25, 14.31, 35.66], [0.5, 15.82, 34.02], [3.56, 15.82, 33.26], [0.49, 15.82, 30.85], [3.55, 15.82, 30.07], [5.3, 14.31, 28.4], [2.24, 14.31, 27.62], [1.8, 17.39, 25.23], [2.05, 14.22, 24.58], [0.36, 15.36, 22.49], [1.96, 12.63, 21.95], [3.56, 5.22, 36.44], [3.99, 2.2, 35.66], [2.25, 3.71, 34.02], [5.3, 3.71, 33.26], [2.24, 3.71, 30.85], [5.3, 3.71, 30.07], [0.93, 2.2, 28.4], [3.99, 2.2, 27.62], [3.69, 5.21, 25.25], [3.98, 2.16, 24.53], [2.43, 4.14, 22.64], [2.72, 1.21, 21.9], [0.93, 2.2, 36.44], [1.37, 20.36, 35.66], [5.74, 0.68, 34.02], [2.68, 0.68, 33.26], [5.74, 0.69, 30.85], [2.68, 0.69, 30.07], [4.43, 20.37, 28.4], [1.37, 20.37, 27.62], [0.97, 2.14, 25.21], [1.43, 20.35, 24.19], [5.76, 0.36, 22.31], [0.15, 18.32, 21.91], [0.06, 8.25, 36.44], [0.5, 5.22, 35.66], [4.87, 6.74, 34.02], [1.81, 6.74, 33.26], [4.86, 6.74, 30.85], [1.81, 6.74, 30.07], [3.55, 5.23, 28.4], [0.5, 5.23, 27.62], [6.02, 8.34, 25.24], [0.69, 5.4, 24.56], [4.07, 6.46, 22.32], [5.53, 3.58, 22.47]], "relaxed_positions_A": [[3.05, 1.76, 6.76], [6.11, 21.19, 7.09], [0.0, 3.53, 7.84], [4.59, 0.88, 9.71], [1.53, 0.88, 9.71], [3.06, 3.53, 9.71], [0.0, 3.53, 11.61], [3.06, 1.77, 12.24], [6.12, 0.0, 12.86], [1.53, 2.65, 14.74], [4.59, 2.65, 14.74], [3.06, 0.0, 14.74], [6.1, 21.18, 16.6], [0.04, 3.51, 17.25], [3.06, 1.78, 17.87], [4.6, 4.5, 19.63], [1.64, 4.31, 19.83], [6.04, 1.73, 19.73], [6.11, 7.06, 6.76], [3.05, 5.29, 7.09], [3.06, 8.83, 7.84], [1.53, 6.18, 9.71], [4.59, 6.18, 9.71], [0.0, 8.83, 9.71], [3.06, 8.83, 11.61], [0.0, 7.06, 12.24], [3.06, 5.3, 12.86], [4.59, 7.95, 14.74], [1.53, 7.95, 14.74], [0.0, 5.3, 14.74], [3.07, 5.3, 16.61], [3.0, 8.82, 17.18], [0.17, 7.0, 17.88], [1.6, 9.73, 19.87], [4.73, 9.67, 19.25], [3.32, 7.1, 19.69], [3.05, 12.35, 6.76], [6.11, 10.59, 7.09], [0.0, 14.13, 7.84], [4.59, 11.48, 9.71], [1.53, 11.48, 9.71], [3.06, 14.13, 9.71], [0.0, 14.13, 11.61], [3.06, 12.36, 12.24], [6.12, 10.6, 12.86], [1.53, 13.25, 14.74], [4.59, 13.25, 14.74], [3.06, 10.6, 14.74], [0.02, 10.62, 16.47], [6.08, 14.15, 17.26], [2.93, 12.37, 17.93], [4.55, 14.95, 19.75], [1.42, 15.14, 19.78], [5.88, 12.28, 19.61], [6.11, 17.65, 6.76], [3.05, 15.89, 7.09], [3.06, 19.43, 7.84], [1.53, 16.78, 9.71], [4.59, 16.77, 9.71], [0.0, 19.43, 9.71], [3.06, 19.43, 11.61], [0.0, 17.66, 12.24], [3.06, 15.9, 12.86], [4.59, 18.55, 14.74], [1.53, 18.55, 14.74], [0.0, 15.9, 14.74], [3.05, 15.89, 16.65], [3.06, 19.44, 17.24], [6.09, 17.68, 17.88], [1.48, 20.34, 19.65], [4.55, 20.35, 19.8], [3.07, 17.72, 19.71], [2.69, 11.27, 36.49], [3.13, 8.25, 35.71], [1.38, 9.76, 34.08], [4.44, 9.76, 33.31], [1.38, 9.76, 30.9], [4.44, 9.76, 30.12], [0.07, 8.25, 28.46], [3.13, 8.25, 27.68], [2.79, 11.2, 25.3], [2.85, 8.01, 24.42], [1.34, 9.77, 22.79], [0.87, 6.93, 21.83], [5.31, 14.3, 36.49], [5.75, 11.27, 35.71], [4.0, 12.79, 34.08], [0.94, 12.79, 33.31], [4.0, 12.79, 30.9], [0.94, 12.79, 30.12], [2.69, 11.28, 28.46], [5.75, 11.28, 27.68], [5.16, 14.34, 25.23], [5.92, 11.51, 24.38], [4.88, 13.05, 22.18], [4.39, 9.74, 22.31], [4.44, 20.36, 36.49], [4.88, 17.33, 35.71], [3.13, 18.85, 34.08], [0.07, 18.84, 33.31], [3.12, 18.85, 30.9], [0.07, 18.85, 30.12], [1.82, 17.33, 28.46], [4.87, 17.33, 27.68], [4.46, 20.37, 25.04], [4.95, 17.4, 24.52], [3.24, 19.2, 22.23], [3.38, 15.97, 22.49], [1.82, 17.33, 36.49], [2.25, 14.3, 35.71], [0.51, 15.82, 34.08], [3.56, 15.82, 33.31], [0.5, 15.82, 30.9], [3.56, 15.82, 30.12], [5.31, 14.31, 28.46], [2.25, 14.31, 27.68], [1.81, 17.38, 25.26], [2.03, 14.18, 24.58], [0.35, 15.36, 22.54], [1.93, 12.62, 21.94], [3.56, 5.22, 36.49], [4.0, 2.19, 35.71], [2.26, 3.71, 34.08], [5.31, 3.7, 33.31], [2.25, 3.71, 30.9], [5.31, 3.71, 30.12], [0.94, 2.19, 28.46], [4.0, 2.19, 27.68], [3.71, 5.19, 25.28], [3.96, 2.16, 24.53], [2.44, 4.15, 22.65], [2.71, 1.2, 21.88], [0.94, 2.19, 36.49], [1.38, 20.36, 35.71], [5.75, 0.68, 34.08], [2.69, 0.68, 33.31], [5.75, 0.68, 30.9], [2.69, 0.68, 30.12], [4.44, 20.36, 28.46], [1.38, 20.36, 27.68], [0.97, 2.16, 25.25], [1.42, 20.35, 24.16], [5.74, 0.32, 22.27], [0.17, 18.3, 21.87], [0.07, 8.25, 36.49], [0.51, 5.22, 35.71], [4.88, 6.73, 34.08], [1.82, 6.73, 33.31], [4.87, 6.74, 30.9], [1.81, 6.74, 30.12], [3.56, 5.22, 28.46], [0.5, 5.22, 27.68], [6.01, 8.34, 25.28], [0.71, 5.43, 24.57], [4.06, 6.45, 22.36], [5.54, 3.58, 22.48]], "largest_force_eV_per_A": 0.025}, "run_times": ["structure search with the learned potential PET-MAD and D3 (156 atoms): 161 s on 16 vCPUs (AMD EPYC).", "r²SCAN+rVV10 relaxation of a slab in our DFT code (156 atoms): 1,473 s on 60 vCPUs (AMD EPYC).", "r²SCAN+rVV10 single point of a slab in our DFT code, 4 runs (72 to 156 atoms): 33 to 1,204 s each on 16 vCPUs (AMD EPYC).", "r²SCAN+rVV10 relaxation of a slab in our DFT code, 3 runs (72 to 156 atoms): 50 to 2,849 s each on 16 vCPUs (AMD EPYC, Intel Xeon).", "r²SCAN+rVV10 relaxation of a slab in our DFT code (84 atoms): 501 s on 16 vCPUs (AMD EPYC).", "r²SCAN+rVV10 single point of a slab in our DFT code (84 atoms): 1,119 s on 16 vCPUs (Intel Xeon).", "a step, with no result as it stopped with an error, 2 runs: 624 to 859 s each on 16 vCPUs (AMD EPYC)."]}